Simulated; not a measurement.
{"formula": "Tl3NbS4", "space_group": "I-43m", "property": "orbital make-up of the electronic states", "method": {"name": "r²SCAN+rVV10, with Löwdin's projections of the states", "program": "our DFT code", "known_error": "In our tests on 61 crystals, our DFT code and VASP agreed within 0.05 eV on a centre and 1 point on a share nine times in ten, but another choice of orbitals often changes a share by 10 to 60% of itself, and typically moves a centre by 0.1 eV, or by 0.3 for an early metal's d and 0.7 for a metal's p."}, "notes": ["Our DFT code projects the states on free atoms' orbitals, made orthogonal by Löwdin's method, and our own script averages over energy, so counts and shares are approximate.", "A shell's centre is the mean energy of the middle 80% of its filled states, over all its element's atoms, and its marks are the means around their 10% and 90% points. Its count includes its share of the bonds, so a formally empty shell has one too.", "Energies are from the valence-band top, and states are counted down to −17 eV. A shell may have gaps between its marks, so its centre is a mean and needn't be a level. Weight in a distant band can pull a mark far out, and the centre too.", "The shares of the highest filled and the lowest empty state are means over any states that are degenerate with them. Those within 0.3 eV can differ, since a flatter band nearby can outweigh that state.", "The rest of the states lies in shells that aren't named, such as most elements' outer s, or in no orbital, as between the atoms. Most metals' empty p shells aren't projected on, so their neighbours' counts and shares take in part of that weight.", "These states are calculated without spin–orbit coupling, which would split Tl 6p.", "The remaining notes are on the crystal's structure and ground state.", "The gap in r²SCAN+rVV10 is typically 20 to 30% too narrow, by our tests.", "With spin–orbit coupling a gap in r²SCAN+rVV10 is usually too narrow, so it needn't be nearer the real one than the gap without."], "values": {"filled_shells": {"Tl 6s": {"electrons_per_atom": 1.9, "centre_eV": -3.64, "lower_mark_eV": -5.3, "upper_mark_eV": -0.4}, "Tl 6p": {"electrons_per_atom": 1.0, "centre_eV": null, "lower_mark_eV": null, "upper_mark_eV": -0.9}, "Nb 4d": {"electrons_per_atom": 3.8, "centre_eV": null, "lower_mark_eV": null, "upper_mark_eV": -0.6}, "S 3p": {"electrons_per_atom": 4.5, "centre_eV": -1.63, "lower_mark_eV": -3.5, "upper_mark_eV": -0.4}}, "shares_within_0.3_eV_of_the_valence_band_top_percent": {"S 3p": 67, "Tl 6s": 21, "Nb 4d": 8, "Tl 6p": 2, "the rest": 3}, "shares_within_0.3_eV_of_the_conduction_band_bottom_percent": {"Nb 4d": 44, "Tl 6p": 28, "S 3p": 20, "Tl 6s": 1, "the rest": 6}, "shares_of_the_highest_filled_state_percent": {"S 3p": 76, "Tl 6s": 18, "Nb 4d": 3, "Tl 6p": 1, "the rest": 3}, "shares_of_the_lowest_empty_state_percent": {"Nb 4d": 58, "Tl 6p": 20, "S 3p": 18, "the rest": 4}}, "structure": {"cell": {"a": 7.638}, "sites": [["Tl", "6b", 0, 0.5, 0.5], ["Nb", "2a", 0, 0, 0], ["S", "8c", 0.1726, 0.1726, 0.1726]], "relaxed_in": "r²SCAN+rVV10", "starting_structure": "a calculated one from the Materials Project"}, "ground_state": {"method": "r²SCAN+rVV10", "program": "our DFT code", "energy_above_hull_meV_per_atom": 0, "magnetic_order": "none"}, "notes_on_the_results": {"notes": ["Part of Tl 6p lies far down, among the s bands, which pull its lower mark down to −11.7 eV, and can pull its centre too, which comes out at −3.83 eV, so neither is given as a value.", "Part of Nb 4d lies far down, among the s bands, which pull its lower mark down to −8.5 eV, and can pull its centre too, which comes out at −2.47 eV, so neither is given as a value."]}, "run_times": {"this_property": ["Our DFT code, r²SCAN+rVV10 single point with density of states (8 atoms, 5×5×5 k-mesh, 10×10×10 k-mesh for the density of states): 9 s on 16 vCPUs (AMD EPYC)."]}}